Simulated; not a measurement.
{"series": "N atoms in place of O in amorphous In–Ga–Zn oxides in which Zn is 1/4 of the cations", "what_changes": "how much of the rest is Ga, in place of In, and the rate of cooling where the members' names differ in it", "about": "These values are gathered from the members' own records, and the series may have further members that aren't given here. A pair of members is compared in the methods that have both. The methods disagree on it if two put it in opposite orders, each by more than any stated margin, and it's otherwise too close to tell if one is within that margin. Signs are counted likewise. A percentage is null where the mean size is within the margin. Agreement between methods doesn't show that they're right.", "quantities": [{"quantity": "the mean over sites of the level (+1/−1) from the conduction edge, in eV", "methods_and_checks": ["Plane-wave PAW DFT in our DFT code, in periodic amorphous cells of about 72 metal atoms that a learned potential quenched and r²SCAN relaxed. r²SCAN found the structures, and the hybrids are single points there. DD-PBE0 has 1/ε∞ of exact exchange, and HISS is a double range-separated hybrid. Each site is an O that was chosen at random, apart from its cell's others. \"HSE06, relaxed\" is no single point, but has each structure converged again in HSE06. At each charge DFT relaxed starting structures about the site. Where a first round of those gave a form of the wanted sort, with an even number of electrons, a learned potential proposed more. The lowest form of that sort was taken, which needn't be the lowest in the cell. Where hops were searched, it then settled, step by step, into any lower minimum that it reaches with its charge kept, either over less than 0.2 eV or, if that minimum is no hop away, by a way no higher than its lowest hop. The film wasn't annealed about it. At −1 it's the ion N³⁻ at the chosen O's site, or within 2.5 Å of it. At 0 that N has one hole, and at +1 it's bonded to a neighbouring O, wherever the two then lie. A lone N with two holes, or one that is bonded to several O, wasn't searched. A single hole counts as trapped if two atoms have at least 0.45 of its spin in r²SCAN, by Hirshfeld's moments. r²SCAN tends to spread a hole, and to distort the film too little about it. It may find none where a hybrid would, and the hybrids' single points may bind one too weakly. That, or a missed form, would make the correlation energy U too low. A formation energy has the Fermi level at the same method's conduction edge, counts N from ½N₂ and O from ½O₂ at rest, and has Kumagai and Oba's correction for a charge's images. A level (q/q′) is the Fermi level at which those charges' lowest forms tie. Unless they say otherwise, levels are counted from the same method's conduction edge in the perfect cell, with its atoms at rest, so a positive one is in the band. The valence edge is that cell's highest filled level, and a level under it means that the holes would rather be in the band. Two charges' forms may lie at different places, and what is calculated from both then includes the energy of that move. A site that has no such form, as one that traps nothing, has no value. Two sites that lead to one form count once. The methods share their sites, so they can agree on a difference that is only the sites' scatter. At 30 sites of ten such defects in three compositions, r²SCAN's search was repeated with up to twice the starts and other random shakes. Of their 55 forms, 51 kept their energy within 0.05 eV. The other four differed by 0.3 to 0.5 eV (20 to 35% of r²SCAN's mean gap), two each way, so a search can miss a lower form. In cells four times as large, relaxed again in r²SCAN at the lower cutoff and with no new search, 55 formation energies moved by 0.13 eV, and 39 levels by 0.12 (root mean squares; both about 9% of that gap). Those of charged added O, of two holes and of two trapped electrons moved by up to 0.5. At the same structures, 16 r²SCAN levels differed in VASP by 0.04 eV, and 47 formation energies by 0.08 (root mean squares; 3 and 6% of that gap). From each method's conduction edge, 27 two-electron levels of added O, and of N, F or Cl in an O's place, lay on average 0.60 eV higher in r²SCAN than in the RPA with G₀W₀'s edge, and 0.42 higher in HSE06 (20 and 14% of G₀W₀'s gap). DD-PBE0's and HISS's differed from the RPA's by 2 and 4% of it (root mean squares). No energy or level of this defect in an amorphous film was compared with a measurement, so those and their trends with composition are unchecked. In crystals, the enthalpies of making Zn₃N₂, GaN and InN from their metals' oxides and N₂, with O₂ given off, were compared with measured ones, at 298 K and with r²SCAN's harmonic modes. HSE06's were 8% too low (0.39 eV for each N; a root mean square), which misses our bar of 0.2 eV, DD-PBE0's 8%, r²SCAN's 6% and HISS's 3%. HSE06's changes between metals were off by 22% of the measured changes, within our bar of 50%. In crystalline ZnO, the (0/−1) level's depth under the conduction edge was compared with a measured optical threshold. HSE06's was 45% too shallow (0.95 eV), which misses our bar of 0.3 eV, r²SCAN's 72%, DD-PBE0's 30% and HISS's 27%, though a threshold can overstate a level's depth. There HSE06 puts most of the neutral form's hole on N, as is observed. The level's change between oxides is unchecked. HSE06's gap of amorphous InGaZnO₄ is 21% under measured ones, and DD-PBE0's and HISS's are 8 to 9% over."], "members": [{"member": "In:Ga:Zn = 2:1:1, cooled at 10 K/ps", "note": "Over 15 of 16 sites, with a standard error of about 0.06.", "r²SCAN": -0.59, "HSE06": -0.75, "DD-PBE0": -1.12, "HISS": -1.15, "HSE06, relaxed": -0.78}, {"member": "In:Ga:Zn = 1:2:1, cooled at 10 K/ps", "note": "Over 16 of 16 sites, with a standard error of about 0.06.", "r²SCAN": -0.76, "HSE06": -0.97, "DD-PBE0": -1.43, "HISS": -1.4, "HSE06, relaxed": -0.99}], "agreement": {"margin": 0.09, "all methods": {"on_each_member's_sign": {"agree": 2, "disagree": 0}, "on_each_pair's_order": {"agree": 1, "disagree": 0}}, "HSE06 against r²SCAN": {"on_each_member's_sign": {"agree": 2, "disagree": 0}, "on_each_pair's_order": {"agree": 1, "disagree": 0}, "mean_difference": -0.185, "mean_absolute_difference_as_percent_of_the_mean_size": 27.4, "mean_absolute_difference_in_changes_between_members_as_percent_of_their_mean_size": 29.4}, "DD-PBE0 against r²SCAN": {"on_each_member's_sign": {"agree": 2, "disagree": 0}, "on_each_pair's_order": {"agree": 1, "disagree": 0}, "mean_difference": -0.6, "mean_absolute_difference_as_percent_of_the_mean_size": 88.9, "mean_absolute_difference_in_changes_between_members_as_percent_of_their_mean_size": 82.4}, "HISS against r²SCAN": {"on_each_member's_sign": {"agree": 2, "disagree": 0}, "on_each_pair's_order": {"agree": 1, "disagree": 0}, "mean_difference": -0.6, "mean_absolute_difference_as_percent_of_the_mean_size": 88.9, "mean_absolute_difference_in_changes_between_members_as_percent_of_their_mean_size": 47.1}, "HSE06, relaxed against r²SCAN": {"on_each_member's_sign": {"agree": 2, "disagree": 0}, "on_each_pair's_order": {"agree": 1, "disagree": 0}, "mean_difference": -0.21, "mean_absolute_difference_as_percent_of_the_mean_size": 31.1, "mean_absolute_difference_in_changes_between_members_as_percent_of_their_mean_size": 23.5}}}, {"quantity": "the mean over sites of the level (+1/0) from the conduction edge, in eV", "methods_and_checks": ["Plane-wave PAW DFT in our DFT code, in periodic amorphous cells of about 72 metal atoms that a learned potential quenched and r²SCAN relaxed. r²SCAN found the structures, and the hybrids are single points there. DD-PBE0 has 1/ε∞ of exact exchange, and HISS is a double range-separated hybrid. Each site is an O that was chosen at random, apart from its cell's others. \"HSE06, relaxed\" is no single point, but has each structure converged again in HSE06. At each charge DFT relaxed starting structures about the site. Where a first round of those gave a form of the wanted sort, with an even number of electrons, a learned potential proposed more. The lowest form of that sort was taken, which needn't be the lowest in the cell. Where hops were searched, it then settled, step by step, into any lower minimum that it reaches with its charge kept, either over less than 0.2 eV or, if that minimum is no hop away, by a way no higher than its lowest hop. The film wasn't annealed about it. At −1 it's the ion N³⁻ at the chosen O's site, or within 2.5 Å of it. At 0 that N has one hole, and at +1 it's bonded to a neighbouring O, wherever the two then lie. A lone N with two holes, or one that is bonded to several O, wasn't searched. A single hole counts as trapped if two atoms have at least 0.45 of its spin in r²SCAN, by Hirshfeld's moments. r²SCAN tends to spread a hole, and to distort the film too little about it. It may find none where a hybrid would, and the hybrids' single points may bind one too weakly. That, or a missed form, would make the correlation energy U too low. A formation energy has the Fermi level at the same method's conduction edge, counts N from ½N₂ and O from ½O₂ at rest, and has Kumagai and Oba's correction for a charge's images. A level (q/q′) is the Fermi level at which those charges' lowest forms tie. Unless they say otherwise, levels are counted from the same method's conduction edge in the perfect cell, with its atoms at rest, so a positive one is in the band. The valence edge is that cell's highest filled level, and a level under it means that the holes would rather be in the band. Two charges' forms may lie at different places, and what is calculated from both then includes the energy of that move. A site that has no such form, as one that traps nothing, has no value. Two sites that lead to one form count once. The methods share their sites, so they can agree on a difference that is only the sites' scatter. At 30 sites of ten such defects in three compositions, r²SCAN's search was repeated with up to twice the starts and other random shakes. Of their 55 forms, 51 kept their energy within 0.05 eV. The other four differed by 0.3 to 0.5 eV (20 to 35% of r²SCAN's mean gap), two each way, so a search can miss a lower form. In cells four times as large, relaxed again in r²SCAN at the lower cutoff and with no new search, 55 formation energies moved by 0.13 eV, and 39 levels by 0.12 (root mean squares; both about 9% of that gap). Those of charged added O, of two holes and of two trapped electrons moved by up to 0.5. At the same structures, 16 r²SCAN levels differed in VASP by 0.04 eV, and 47 formation energies by 0.08 (root mean squares; 3 and 6% of that gap). From each method's conduction edge, 27 two-electron levels of added O, and of N, F or Cl in an O's place, lay on average 0.60 eV higher in r²SCAN than in the RPA with G₀W₀'s edge, and 0.42 higher in HSE06 (20 and 14% of G₀W₀'s gap). DD-PBE0's and HISS's differed from the RPA's by 2 and 4% of it (root mean squares). No energy or level of this defect in an amorphous film was compared with a measurement, so those and their trends with composition are unchecked. In crystals, the enthalpies of making Zn₃N₂, GaN and InN from their metals' oxides and N₂, with O₂ given off, were compared with measured ones, at 298 K and with r²SCAN's harmonic modes. HSE06's were 8% too low (0.39 eV for each N; a root mean square), which misses our bar of 0.2 eV, DD-PBE0's 8%, r²SCAN's 6% and HISS's 3%. HSE06's changes between metals were off by 22% of the measured changes, within our bar of 50%. In crystalline ZnO, the (0/−1) level's depth under the conduction edge was compared with a measured optical threshold. HSE06's was 45% too shallow (0.95 eV), which misses our bar of 0.3 eV, r²SCAN's 72%, DD-PBE0's 30% and HISS's 27%, though a threshold can overstate a level's depth. There HSE06 puts most of the neutral form's hole on N, as is observed. The level's change between oxides is unchecked. HSE06's gap of amorphous InGaZnO₄ is 21% under measured ones, and DD-PBE0's and HISS's are 8 to 9% over."], "members": [{"member": "In:Ga:Zn = 2:1:1, cooled at 10 K/ps", "note": "Over 15 of 16 sites, with a standard error of about 0.11.", "r²SCAN": -0.71, "HSE06": -0.7, "DD-PBE0": -1.09, "HISS": -1.23, "HSE06, relaxed": -0.74}, {"member": "In:Ga:Zn = 1:2:1, cooled at 10 K/ps", "note": "Over 15 of 16 sites, with a standard error of about 0.14.", "r²SCAN": -0.92, "HSE06": -0.99, "DD-PBE0": -1.48, "HISS": -1.58, "HSE06, relaxed": -1.01}], "agreement": {"margin": 0.19, "all methods": {"on_each_member's_sign": {"agree": 2, "disagree": 0}, "on_each_pair's_order": {"agree": 1, "disagree": 0}}, "HSE06 against r²SCAN": {"on_each_member's_sign": {"agree": 2, "disagree": 0}, "on_each_pair's_order": {"agree": 1, "disagree": 0}, "mean_difference": -0.03, "mean_absolute_difference_as_percent_of_the_mean_size": 4.9, "mean_absolute_difference_in_changes_between_members_as_percent_of_their_mean_size": 38.1}, "DD-PBE0 against r²SCAN": {"on_each_member's_sign": {"agree": 2, "disagree": 0}, "on_each_pair's_order": {"agree": 1, "disagree": 0}, "mean_difference": -0.47, "mean_absolute_difference_as_percent_of_the_mean_size": 57.7, "mean_absolute_difference_in_changes_between_members_as_percent_of_their_mean_size": 85.7}, "HISS against r²SCAN": {"on_each_member's_sign": {"agree": 2, "disagree": 0}, "on_each_pair's_order": {"agree": 1, "disagree": 0}, "mean_difference": -0.59, "mean_absolute_difference_as_percent_of_the_mean_size": 72.4, "mean_absolute_difference_in_changes_between_members_as_percent_of_their_mean_size": 66.7}, "HSE06, relaxed against r²SCAN": {"on_each_member's_sign": {"agree": 2, "disagree": 0}, "on_each_pair's_order": {"agree": 1, "disagree": 0}, "mean_difference": -0.06, "mean_absolute_difference_as_percent_of_the_mean_size": 7.4, "mean_absolute_difference_in_changes_between_members_as_percent_of_their_mean_size": 28.6}}}, {"quantity": "the mean over sites of the level (0/−1) from the conduction edge, in eV", "methods_and_checks": ["Plane-wave PAW DFT in our DFT code, in periodic amorphous cells of about 72 metal atoms that a learned potential quenched and r²SCAN relaxed. r²SCAN found the structures, and the hybrids are single points there. DD-PBE0 has 1/ε∞ of exact exchange, and HISS is a double range-separated hybrid. Each site is an O that was chosen at random, apart from its cell's others. \"HSE06, relaxed\" is no single point, but has each structure converged again in HSE06. At each charge DFT relaxed starting structures about the site. Where a first round of those gave a form of the wanted sort, with an even number of electrons, a learned potential proposed more. The lowest form of that sort was taken, which needn't be the lowest in the cell. Where hops were searched, it then settled, step by step, into any lower minimum that it reaches with its charge kept, either over less than 0.2 eV or, if that minimum is no hop away, by a way no higher than its lowest hop. The film wasn't annealed about it. At −1 it's the ion N³⁻ at the chosen O's site, or within 2.5 Å of it. At 0 that N has one hole, and at +1 it's bonded to a neighbouring O, wherever the two then lie. A lone N with two holes, or one that is bonded to several O, wasn't searched. A single hole counts as trapped if two atoms have at least 0.45 of its spin in r²SCAN, by Hirshfeld's moments. r²SCAN tends to spread a hole, and to distort the film too little about it. It may find none where a hybrid would, and the hybrids' single points may bind one too weakly. That, or a missed form, would make the correlation energy U too low. A formation energy has the Fermi level at the same method's conduction edge, counts N from ½N₂ and O from ½O₂ at rest, and has Kumagai and Oba's correction for a charge's images. A level (q/q′) is the Fermi level at which those charges' lowest forms tie. Unless they say otherwise, levels are counted from the same method's conduction edge in the perfect cell, with its atoms at rest, so a positive one is in the band. The valence edge is that cell's highest filled level, and a level under it means that the holes would rather be in the band. Two charges' forms may lie at different places, and what is calculated from both then includes the energy of that move. A site that has no such form, as one that traps nothing, has no value. Two sites that lead to one form count once. The methods share their sites, so they can agree on a difference that is only the sites' scatter. At 30 sites of ten such defects in three compositions, r²SCAN's search was repeated with up to twice the starts and other random shakes. Of their 55 forms, 51 kept their energy within 0.05 eV. The other four differed by 0.3 to 0.5 eV (20 to 35% of r²SCAN's mean gap), two each way, so a search can miss a lower form. In cells four times as large, relaxed again in r²SCAN at the lower cutoff and with no new search, 55 formation energies moved by 0.13 eV, and 39 levels by 0.12 (root mean squares; both about 9% of that gap). Those of charged added O, of two holes and of two trapped electrons moved by up to 0.5. At the same structures, 16 r²SCAN levels differed in VASP by 0.04 eV, and 47 formation energies by 0.08 (root mean squares; 3 and 6% of that gap). From each method's conduction edge, 27 two-electron levels of added O, and of N, F or Cl in an O's place, lay on average 0.60 eV higher in r²SCAN than in the RPA with G₀W₀'s edge, and 0.42 higher in HSE06 (20 and 14% of G₀W₀'s gap). DD-PBE0's and HISS's differed from the RPA's by 2 and 4% of it (root mean squares). No energy or level of this defect in an amorphous film was compared with a measurement, so those and their trends with composition are unchecked. In crystals, the enthalpies of making Zn₃N₂, GaN and InN from their metals' oxides and N₂, with O₂ given off, were compared with measured ones, at 298 K and with r²SCAN's harmonic modes. HSE06's were 8% too low (0.39 eV for each N; a root mean square), which misses our bar of 0.2 eV, DD-PBE0's 8%, r²SCAN's 6% and HISS's 3%. HSE06's changes between metals were off by 22% of the measured changes, within our bar of 50%. In crystalline ZnO, the (0/−1) level's depth under the conduction edge was compared with a measured optical threshold. HSE06's was 45% too shallow (0.95 eV), which misses our bar of 0.3 eV, r²SCAN's 72%, DD-PBE0's 30% and HISS's 27%, though a threshold can overstate a level's depth. There HSE06 puts most of the neutral form's hole on N, as is observed. The level's change between oxides is unchecked. HSE06's gap of amorphous InGaZnO₄ is 21% under measured ones, and DD-PBE0's and HISS's are 8 to 9% over."], "members": [{"member": "In:Ga:Zn = 2:1:1, cooled at 10 K/ps", "note": "Over 16 of 16 sites, with a standard error of about 0.09.", "r²SCAN": -0.49, "HSE06": -0.82, "DD-PBE0": -1.18, "HISS": -1.11, "HSE06, relaxed": -0.85}, {"member": "In:Ga:Zn = 1:2:1, cooled at 10 K/ps", "note": "Over 15 of 16 sites, with a standard error of about 0.10.", "r²SCAN": -0.61, "HSE06": -0.95, "DD-PBE0": -1.38, "HISS": -1.23, "HSE06, relaxed": -0.99}], "agreement": {"margin": 0.14, "all methods": {"on_each_member's_sign": {"agree": 2, "disagree": 0}, "on_each_pair's_order": {"agree": 0, "disagree": 0, "too_close_to_tell": 1}}, "HSE06 against r²SCAN": {"on_each_member's_sign": {"agree": 2, "disagree": 0}, "on_each_pair's_order": {"agree": 0, "disagree": 0, "too_close_to_tell": 1}, "mean_difference": -0.335, "mean_absolute_difference_as_percent_of_the_mean_size": 60.9, "mean_absolute_difference_in_changes_between_members_as_percent_of_their_mean_size": null}, "DD-PBE0 against r²SCAN": {"on_each_member's_sign": {"agree": 2, "disagree": 0}, "on_each_pair's_order": {"agree": 0, "disagree": 0, "too_close_to_tell": 1}, "mean_difference": -0.73, "mean_absolute_difference_as_percent_of_the_mean_size": 132.7, "mean_absolute_difference_in_changes_between_members_as_percent_of_their_mean_size": null}, "HISS against r²SCAN": {"on_each_member's_sign": {"agree": 2, "disagree": 0}, "on_each_pair's_order": {"agree": 0, "disagree": 0, "too_close_to_tell": 1}, "mean_difference": -0.62, "mean_absolute_difference_as_percent_of_the_mean_size": 112.7, "mean_absolute_difference_in_changes_between_members_as_percent_of_their_mean_size": null}, "HSE06, relaxed against r²SCAN": {"on_each_member's_sign": {"agree": 2, "disagree": 0}, "on_each_pair's_order": {"agree": 0, "disagree": 0, "too_close_to_tell": 1}, "mean_difference": -0.37, "mean_absolute_difference_as_percent_of_the_mean_size": 67.3, "mean_absolute_difference_in_changes_between_members_as_percent_of_their_mean_size": null}}}, {"quantity": "the mean over sites of the level (+1/−1) over the valence edge, in eV", "methods_and_checks": ["Plane-wave PAW DFT in our DFT code, in periodic amorphous cells of about 72 metal atoms that a learned potential quenched and r²SCAN relaxed. r²SCAN found the structures, and the hybrids are single points there. DD-PBE0 has 1/ε∞ of exact exchange, and HISS is a double range-separated hybrid. Each site is an O that was chosen at random, apart from its cell's others. \"HSE06, relaxed\" is no single point, but has each structure converged again in HSE06. At each charge DFT relaxed starting structures about the site. Where a first round of those gave a form of the wanted sort, with an even number of electrons, a learned potential proposed more. The lowest form of that sort was taken, which needn't be the lowest in the cell. Where hops were searched, it then settled, step by step, into any lower minimum that it reaches with its charge kept, either over less than 0.2 eV or, if that minimum is no hop away, by a way no higher than its lowest hop. The film wasn't annealed about it. At −1 it's the ion N³⁻ at the chosen O's site, or within 2.5 Å of it. At 0 that N has one hole, and at +1 it's bonded to a neighbouring O, wherever the two then lie. A lone N with two holes, or one that is bonded to several O, wasn't searched. A single hole counts as trapped if two atoms have at least 0.45 of its spin in r²SCAN, by Hirshfeld's moments. r²SCAN tends to spread a hole, and to distort the film too little about it. It may find none where a hybrid would, and the hybrids' single points may bind one too weakly. That, or a missed form, would make the correlation energy U too low. A formation energy has the Fermi level at the same method's conduction edge, counts N from ½N₂ and O from ½O₂ at rest, and has Kumagai and Oba's correction for a charge's images. A level (q/q′) is the Fermi level at which those charges' lowest forms tie. Unless they say otherwise, levels are counted from the same method's conduction edge in the perfect cell, with its atoms at rest, so a positive one is in the band. The valence edge is that cell's highest filled level, and a level under it means that the holes would rather be in the band. Two charges' forms may lie at different places, and what is calculated from both then includes the energy of that move. A site that has no such form, as one that traps nothing, has no value. Two sites that lead to one form count once. The methods share their sites, so they can agree on a difference that is only the sites' scatter. At 30 sites of ten such defects in three compositions, r²SCAN's search was repeated with up to twice the starts and other random shakes. Of their 55 forms, 51 kept their energy within 0.05 eV. The other four differed by 0.3 to 0.5 eV (20 to 35% of r²SCAN's mean gap), two each way, so a search can miss a lower form. In cells four times as large, relaxed again in r²SCAN at the lower cutoff and with no new search, 55 formation energies moved by 0.13 eV, and 39 levels by 0.12 (root mean squares; both about 9% of that gap). Those of charged added O, of two holes and of two trapped electrons moved by up to 0.5. At the same structures, 16 r²SCAN levels differed in VASP by 0.04 eV, and 47 formation energies by 0.08 (root mean squares; 3 and 6% of that gap). From each method's conduction edge, 27 two-electron levels of added O, and of N, F or Cl in an O's place, lay on average 0.60 eV higher in r²SCAN than in the RPA with G₀W₀'s edge, and 0.42 higher in HSE06 (20 and 14% of G₀W₀'s gap). DD-PBE0's and HISS's differed from the RPA's by 2 and 4% of it (root mean squares). No energy or level of this defect in an amorphous film was compared with a measurement, so those and their trends with composition are unchecked. In crystals, the enthalpies of making Zn₃N₂, GaN and InN from their metals' oxides and N₂, with O₂ given off, were compared with measured ones, at 298 K and with r²SCAN's harmonic modes. HSE06's were 8% too low (0.39 eV for each N; a root mean square), which misses our bar of 0.2 eV, DD-PBE0's 8%, r²SCAN's 6% and HISS's 3%. HSE06's changes between metals were off by 22% of the measured changes, within our bar of 50%. In crystalline ZnO, the (0/−1) level's depth under the conduction edge was compared with a measured optical threshold. HSE06's was 45% too shallow (0.95 eV), which misses our bar of 0.3 eV, r²SCAN's 72%, DD-PBE0's 30% and HISS's 27%, though a threshold can overstate a level's depth. There HSE06 puts most of the neutral form's hole on N, as is observed. The level's change between oxides is unchecked. HSE06's gap of amorphous InGaZnO₄ is 21% under measured ones, and DD-PBE0's and HISS's are 8 to 9% over."], "members": [{"member": "In:Ga:Zn = 2:1:1, cooled at 10 K/ps", "note": "Over 15 of 16 sites, with a standard error of about 0.07.", "r²SCAN": 0.66, "HSE06": 1.58, "DD-PBE0": 2.06, "HISS": 2.1, "HSE06, relaxed": 1.61}, {"member": "In:Ga:Zn = 1:2:1, cooled at 10 K/ps", "note": "Over 16 of 16 sites, with a standard error of about 0.06.", "r²SCAN": 0.83, "HSE06": 1.77, "DD-PBE0": 2.38, "HISS": 2.28, "HSE06, relaxed": 1.79}], "agreement": {"margin": 0.09, "all methods": {"on_each_member's_sign": {"agree": 2, "disagree": 0}, "on_each_pair's_order": {"agree": 1, "disagree": 0}}, "HSE06 against r²SCAN": {"on_each_member's_sign": {"agree": 2, "disagree": 0}, "on_each_pair's_order": {"agree": 1, "disagree": 0}, "mean_difference": 0.93, "mean_absolute_difference_as_percent_of_the_mean_size": 124.8, "mean_absolute_difference_in_changes_between_members_as_percent_of_their_mean_size": 11.8}, "DD-PBE0 against r²SCAN": {"on_each_member's_sign": {"agree": 2, "disagree": 0}, "on_each_pair's_order": {"agree": 1, "disagree": 0}, "mean_difference": 1.47, "mean_absolute_difference_as_percent_of_the_mean_size": 198.0, "mean_absolute_difference_in_changes_between_members_as_percent_of_their_mean_size": 88.2}, "HISS against r²SCAN": {"on_each_member's_sign": {"agree": 2, "disagree": 0}, "on_each_pair's_order": {"agree": 1, "disagree": 0}, "mean_difference": 1.44, "mean_absolute_difference_as_percent_of_the_mean_size": 194.0, "mean_absolute_difference_in_changes_between_members_as_percent_of_their_mean_size": 5.9}, "HSE06, relaxed against r²SCAN": {"on_each_member's_sign": {"agree": 2, "disagree": 0}, "on_each_pair's_order": {"agree": 1, "disagree": 0}, "mean_difference": 0.955, "mean_absolute_difference_as_percent_of_the_mean_size": 128.2, "mean_absolute_difference_in_changes_between_members_as_percent_of_their_mean_size": 5.9}}}, {"quantity": "the mean over sites of the level (+1/0) over the valence edge, in eV", "methods_and_checks": ["Plane-wave PAW DFT in our DFT code, in periodic amorphous cells of about 72 metal atoms that a learned potential quenched and r²SCAN relaxed. r²SCAN found the structures, and the hybrids are single points there. DD-PBE0 has 1/ε∞ of exact exchange, and HISS is a double range-separated hybrid. Each site is an O that was chosen at random, apart from its cell's others. \"HSE06, relaxed\" is no single point, but has each structure converged again in HSE06. At each charge DFT relaxed starting structures about the site. Where a first round of those gave a form of the wanted sort, with an even number of electrons, a learned potential proposed more. The lowest form of that sort was taken, which needn't be the lowest in the cell. Where hops were searched, it then settled, step by step, into any lower minimum that it reaches with its charge kept, either over less than 0.2 eV or, if that minimum is no hop away, by a way no higher than its lowest hop. The film wasn't annealed about it. At −1 it's the ion N³⁻ at the chosen O's site, or within 2.5 Å of it. At 0 that N has one hole, and at +1 it's bonded to a neighbouring O, wherever the two then lie. A lone N with two holes, or one that is bonded to several O, wasn't searched. A single hole counts as trapped if two atoms have at least 0.45 of its spin in r²SCAN, by Hirshfeld's moments. r²SCAN tends to spread a hole, and to distort the film too little about it. It may find none where a hybrid would, and the hybrids' single points may bind one too weakly. That, or a missed form, would make the correlation energy U too low. A formation energy has the Fermi level at the same method's conduction edge, counts N from ½N₂ and O from ½O₂ at rest, and has Kumagai and Oba's correction for a charge's images. A level (q/q′) is the Fermi level at which those charges' lowest forms tie. Unless they say otherwise, levels are counted from the same method's conduction edge in the perfect cell, with its atoms at rest, so a positive one is in the band. The valence edge is that cell's highest filled level, and a level under it means that the holes would rather be in the band. Two charges' forms may lie at different places, and what is calculated from both then includes the energy of that move. A site that has no such form, as one that traps nothing, has no value. Two sites that lead to one form count once. The methods share their sites, so they can agree on a difference that is only the sites' scatter. At 30 sites of ten such defects in three compositions, r²SCAN's search was repeated with up to twice the starts and other random shakes. Of their 55 forms, 51 kept their energy within 0.05 eV. The other four differed by 0.3 to 0.5 eV (20 to 35% of r²SCAN's mean gap), two each way, so a search can miss a lower form. In cells four times as large, relaxed again in r²SCAN at the lower cutoff and with no new search, 55 formation energies moved by 0.13 eV, and 39 levels by 0.12 (root mean squares; both about 9% of that gap). Those of charged added O, of two holes and of two trapped electrons moved by up to 0.5. At the same structures, 16 r²SCAN levels differed in VASP by 0.04 eV, and 47 formation energies by 0.08 (root mean squares; 3 and 6% of that gap). From each method's conduction edge, 27 two-electron levels of added O, and of N, F or Cl in an O's place, lay on average 0.60 eV higher in r²SCAN than in the RPA with G₀W₀'s edge, and 0.42 higher in HSE06 (20 and 14% of G₀W₀'s gap). DD-PBE0's and HISS's differed from the RPA's by 2 and 4% of it (root mean squares). No energy or level of this defect in an amorphous film was compared with a measurement, so those and their trends with composition are unchecked. In crystals, the enthalpies of making Zn₃N₂, GaN and InN from their metals' oxides and N₂, with O₂ given off, were compared with measured ones, at 298 K and with r²SCAN's harmonic modes. HSE06's were 8% too low (0.39 eV for each N; a root mean square), which misses our bar of 0.2 eV, DD-PBE0's 8%, r²SCAN's 6% and HISS's 3%. HSE06's changes between metals were off by 22% of the measured changes, within our bar of 50%. In crystalline ZnO, the (0/−1) level's depth under the conduction edge was compared with a measured optical threshold. HSE06's was 45% too shallow (0.95 eV), which misses our bar of 0.3 eV, r²SCAN's 72%, DD-PBE0's 30% and HISS's 27%, though a threshold can overstate a level's depth. There HSE06 puts most of the neutral form's hole on N, as is observed. The level's change between oxides is unchecked. HSE06's gap of amorphous InGaZnO₄ is 21% under measured ones, and DD-PBE0's and HISS's are 8 to 9% over."], "members": [{"member": "In:Ga:Zn = 2:1:1, cooled at 10 K/ps", "note": "Over 15 of 16 sites, with a standard error of about 0.11.", "r²SCAN": 0.54, "HSE06": 1.62, "DD-PBE0": 2.1, "HISS": 2.03, "HSE06, relaxed": 1.65}, {"member": "In:Ga:Zn = 1:2:1, cooled at 10 K/ps", "note": "Over 15 of 16 sites, with a standard error of about 0.14.", "r²SCAN": 0.66, "HSE06": 1.74, "DD-PBE0": 2.31, "HISS": 2.08, "HSE06, relaxed": 1.76}], "agreement": {"margin": 0.19, "all methods": {"on_each_member's_sign": {"agree": 2, "disagree": 0}, "on_each_pair's_order": {"agree": 0, "disagree": 0, "too_close_to_tell": 1}}, "HSE06 against r²SCAN": {"on_each_member's_sign": {"agree": 2, "disagree": 0}, "on_each_pair's_order": {"agree": 0, "disagree": 0, "too_close_to_tell": 1}, "mean_difference": 1.08, "mean_absolute_difference_as_percent_of_the_mean_size": 180.0, "mean_absolute_difference_in_changes_between_members_as_percent_of_their_mean_size": null}, "DD-PBE0 against r²SCAN": {"on_each_member's_sign": {"agree": 2, "disagree": 0}, "on_each_pair's_order": {"agree": 0, "disagree": 0, "too_close_to_tell": 1}, "mean_difference": 1.6, "mean_absolute_difference_as_percent_of_the_mean_size": 267.5, "mean_absolute_difference_in_changes_between_members_as_percent_of_their_mean_size": null}, "HISS against r²SCAN": {"on_each_member's_sign": {"agree": 2, "disagree": 0}, "on_each_pair's_order": {"agree": 0, "disagree": 0, "too_close_to_tell": 1}, "mean_difference": 1.45, "mean_absolute_difference_as_percent_of_the_mean_size": 242.5, "mean_absolute_difference_in_changes_between_members_as_percent_of_their_mean_size": null}, "HSE06, relaxed against r²SCAN": {"on_each_member's_sign": {"agree": 2, "disagree": 0}, "on_each_pair's_order": {"agree": 0, "disagree": 0, "too_close_to_tell": 1}, "mean_difference": 1.1, "mean_absolute_difference_as_percent_of_the_mean_size": 184.2, "mean_absolute_difference_in_changes_between_members_as_percent_of_their_mean_size": null}}}, {"quantity": "the mean over sites of the level (0/−1) over the valence edge, in eV", "methods_and_checks": ["Plane-wave PAW DFT in our DFT code, in periodic amorphous cells of about 72 metal atoms that a learned potential quenched and r²SCAN relaxed. r²SCAN found the structures, and the hybrids are single points there. DD-PBE0 has 1/ε∞ of exact exchange, and HISS is a double range-separated hybrid. Each site is an O that was chosen at random, apart from its cell's others. \"HSE06, relaxed\" is no single point, but has each structure converged again in HSE06. At each charge DFT relaxed starting structures about the site. Where a first round of those gave a form of the wanted sort, with an even number of electrons, a learned potential proposed more. The lowest form of that sort was taken, which needn't be the lowest in the cell. Where hops were searched, it then settled, step by step, into any lower minimum that it reaches with its charge kept, either over less than 0.2 eV or, if that minimum is no hop away, by a way no higher than its lowest hop. The film wasn't annealed about it. At −1 it's the ion N³⁻ at the chosen O's site, or within 2.5 Å of it. At 0 that N has one hole, and at +1 it's bonded to a neighbouring O, wherever the two then lie. A lone N with two holes, or one that is bonded to several O, wasn't searched. A single hole counts as trapped if two atoms have at least 0.45 of its spin in r²SCAN, by Hirshfeld's moments. r²SCAN tends to spread a hole, and to distort the film too little about it. It may find none where a hybrid would, and the hybrids' single points may bind one too weakly. That, or a missed form, would make the correlation energy U too low. A formation energy has the Fermi level at the same method's conduction edge, counts N from ½N₂ and O from ½O₂ at rest, and has Kumagai and Oba's correction for a charge's images. A level (q/q′) is the Fermi level at which those charges' lowest forms tie. Unless they say otherwise, levels are counted from the same method's conduction edge in the perfect cell, with its atoms at rest, so a positive one is in the band. The valence edge is that cell's highest filled level, and a level under it means that the holes would rather be in the band. Two charges' forms may lie at different places, and what is calculated from both then includes the energy of that move. A site that has no such form, as one that traps nothing, has no value. Two sites that lead to one form count once. The methods share their sites, so they can agree on a difference that is only the sites' scatter. At 30 sites of ten such defects in three compositions, r²SCAN's search was repeated with up to twice the starts and other random shakes. Of their 55 forms, 51 kept their energy within 0.05 eV. The other four differed by 0.3 to 0.5 eV (20 to 35% of r²SCAN's mean gap), two each way, so a search can miss a lower form. In cells four times as large, relaxed again in r²SCAN at the lower cutoff and with no new search, 55 formation energies moved by 0.13 eV, and 39 levels by 0.12 (root mean squares; both about 9% of that gap). Those of charged added O, of two holes and of two trapped electrons moved by up to 0.5. At the same structures, 16 r²SCAN levels differed in VASP by 0.04 eV, and 47 formation energies by 0.08 (root mean squares; 3 and 6% of that gap). From each method's conduction edge, 27 two-electron levels of added O, and of N, F or Cl in an O's place, lay on average 0.60 eV higher in r²SCAN than in the RPA with G₀W₀'s edge, and 0.42 higher in HSE06 (20 and 14% of G₀W₀'s gap). DD-PBE0's and HISS's differed from the RPA's by 2 and 4% of it (root mean squares). No energy or level of this defect in an amorphous film was compared with a measurement, so those and their trends with composition are unchecked. In crystals, the enthalpies of making Zn₃N₂, GaN and InN from their metals' oxides and N₂, with O₂ given off, were compared with measured ones, at 298 K and with r²SCAN's harmonic modes. HSE06's were 8% too low (0.39 eV for each N; a root mean square), which misses our bar of 0.2 eV, DD-PBE0's 8%, r²SCAN's 6% and HISS's 3%. HSE06's changes between metals were off by 22% of the measured changes, within our bar of 50%. In crystalline ZnO, the (0/−1) level's depth under the conduction edge was compared with a measured optical threshold. HSE06's was 45% too shallow (0.95 eV), which misses our bar of 0.3 eV, r²SCAN's 72%, DD-PBE0's 30% and HISS's 27%, though a threshold can overstate a level's depth. There HSE06 puts most of the neutral form's hole on N, as is observed. The level's change between oxides is unchecked. HSE06's gap of amorphous InGaZnO₄ is 21% under measured ones, and DD-PBE0's and HISS's are 8 to 9% over."], "members": [{"member": "In:Ga:Zn = 2:1:1, cooled at 10 K/ps", "note": "Over 16 of 16 sites, with a standard error of about 0.10.", "r²SCAN": 0.76, "HSE06": 1.5, "DD-PBE0": 2.0, "HISS": 2.14, "HSE06, relaxed": 1.54}, {"member": "In:Ga:Zn = 1:2:1, cooled at 10 K/ps", "note": "Over 15 of 16 sites, with a standard error of about 0.11.", "r²SCAN": 0.97, "HSE06": 1.78, "DD-PBE0": 2.42, "HISS": 2.43, "HSE06, relaxed": 1.79}], "agreement": {"margin": 0.15, "all methods": {"on_each_member's_sign": {"agree": 2, "disagree": 0}, "on_each_pair's_order": {"agree": 1, "disagree": 0}}, "HSE06 against r²SCAN": {"on_each_member's_sign": {"agree": 2, "disagree": 0}, "on_each_pair's_order": {"agree": 1, "disagree": 0}, "mean_difference": 0.775, "mean_absolute_difference_as_percent_of_the_mean_size": 89.6, "mean_absolute_difference_in_changes_between_members_as_percent_of_their_mean_size": 33.3}, "DD-PBE0 against r²SCAN": {"on_each_member's_sign": {"agree": 2, "disagree": 0}, "on_each_pair's_order": {"agree": 1, "disagree": 0}, "mean_difference": 1.34, "mean_absolute_difference_as_percent_of_the_mean_size": 155.5, "mean_absolute_difference_in_changes_between_members_as_percent_of_their_mean_size": 100.0}, "HISS against r²SCAN": {"on_each_member's_sign": {"agree": 2, "disagree": 0}, "on_each_pair's_order": {"agree": 1, "disagree": 0}, "mean_difference": 1.42, "mean_absolute_difference_as_percent_of_the_mean_size": 164.2, "mean_absolute_difference_in_changes_between_members_as_percent_of_their_mean_size": 38.1}, "HSE06, relaxed against r²SCAN": {"on_each_member's_sign": {"agree": 2, "disagree": 0}, "on_each_pair's_order": {"agree": 1, "disagree": 0}, "mean_difference": 0.8, "mean_absolute_difference_as_percent_of_the_mean_size": 92.5, "mean_absolute_difference_in_changes_between_members_as_percent_of_their_mean_size": 19.0}}}, {"quantity": "the mean over sites of the correlation energy U, which is the second electron's level less the first's, in eV", "methods_and_checks": ["Plane-wave PAW DFT in our DFT code, in periodic amorphous cells of about 72 metal atoms that a learned potential quenched and r²SCAN relaxed. r²SCAN found the structures, and the hybrids are single points there. DD-PBE0 has 1/ε∞ of exact exchange, and HISS is a double range-separated hybrid. Each site is an O that was chosen at random, apart from its cell's others. \"HSE06, relaxed\" is no single point, but has each structure converged again in HSE06. At each charge DFT relaxed starting structures about the site. Where a first round of those gave a form of the wanted sort, with an even number of electrons, a learned potential proposed more. The lowest form of that sort was taken, which needn't be the lowest in the cell. Where hops were searched, it then settled, step by step, into any lower minimum that it reaches with its charge kept, either over less than 0.2 eV or, if that minimum is no hop away, by a way no higher than its lowest hop. The film wasn't annealed about it. At −1 it's the ion N³⁻ at the chosen O's site, or within 2.5 Å of it. At 0 that N has one hole, and at +1 it's bonded to a neighbouring O, wherever the two then lie. A lone N with two holes, or one that is bonded to several O, wasn't searched. A single hole counts as trapped if two atoms have at least 0.45 of its spin in r²SCAN, by Hirshfeld's moments. r²SCAN tends to spread a hole, and to distort the film too little about it. It may find none where a hybrid would, and the hybrids' single points may bind one too weakly. That, or a missed form, would make the correlation energy U too low. A formation energy has the Fermi level at the same method's conduction edge, counts N from ½N₂ and O from ½O₂ at rest, and has Kumagai and Oba's correction for a charge's images. A level (q/q′) is the Fermi level at which those charges' lowest forms tie. Unless they say otherwise, levels are counted from the same method's conduction edge in the perfect cell, with its atoms at rest, so a positive one is in the band. The valence edge is that cell's highest filled level, and a level under it means that the holes would rather be in the band. Two charges' forms may lie at different places, and what is calculated from both then includes the energy of that move. A site that has no such form, as one that traps nothing, has no value. Two sites that lead to one form count once. The methods share their sites, so they can agree on a difference that is only the sites' scatter. At 30 sites of ten such defects in three compositions, r²SCAN's search was repeated with up to twice the starts and other random shakes. Of their 55 forms, 51 kept their energy within 0.05 eV. The other four differed by 0.3 to 0.5 eV (20 to 35% of r²SCAN's mean gap), two each way, so a search can miss a lower form. In cells four times as large, relaxed again in r²SCAN at the lower cutoff and with no new search, 55 formation energies moved by 0.13 eV, and 39 levels by 0.12 (root mean squares; both about 9% of that gap). Those of charged added O, of two holes and of two trapped electrons moved by up to 0.5. At the same structures, 16 r²SCAN levels differed in VASP by 0.04 eV, and 47 formation energies by 0.08 (root mean squares; 3 and 6% of that gap). From each method's conduction edge, 27 two-electron levels of added O, and of N, F or Cl in an O's place, lay on average 0.60 eV higher in r²SCAN than in the RPA with G₀W₀'s edge, and 0.42 higher in HSE06 (20 and 14% of G₀W₀'s gap). DD-PBE0's and HISS's differed from the RPA's by 2 and 4% of it (root mean squares). No energy or level of this defect in an amorphous film was compared with a measurement, so those and their trends with composition are unchecked. In crystals, the enthalpies of making Zn₃N₂, GaN and InN from their metals' oxides and N₂, with O₂ given off, were compared with measured ones, at 298 K and with r²SCAN's harmonic modes. HSE06's were 8% too low (0.39 eV for each N; a root mean square), which misses our bar of 0.2 eV, DD-PBE0's 8%, r²SCAN's 6% and HISS's 3%. HSE06's changes between metals were off by 22% of the measured changes, within our bar of 50%. In crystalline ZnO, the (0/−1) level's depth under the conduction edge was compared with a measured optical threshold. HSE06's was 45% too shallow (0.95 eV), which misses our bar of 0.3 eV, r²SCAN's 72%, DD-PBE0's 30% and HISS's 27%, though a threshold can overstate a level's depth. There HSE06 puts most of the neutral form's hole on N, as is observed. The level's change between oxides is unchecked. HSE06's gap of amorphous InGaZnO₄ is 21% under measured ones, and DD-PBE0's and HISS's are 8 to 9% over."], "members": [{"member": "In:Ga:Zn = 2:1:1, cooled at 10 K/ps", "note": "Over 15 of 16 sites, with a standard error of about 0.16.", "r²SCAN": 0.23, "HSE06": -0.09, "DD-PBE0": -0.06, "HISS": 0.15, "HSE06, relaxed": -0.09}, {"member": "In:Ga:Zn = 1:2:1, cooled at 10 K/ps", "note": "Over 15 of 16 sites, with a standard error of about 0.21.", "r²SCAN": 0.31, "HSE06": 0.04, "DD-PBE0": 0.1, "HISS": 0.35, "HSE06, relaxed": 0.03}], "agreement": {"margin": 0.3, "all methods": {"on_each_member's_sign": {"agree": 0, "disagree": 0, "too_close_to_tell": 2}, "on_each_pair's_order": {"agree": 0, "disagree": 0, "too_close_to_tell": 1}}, "HSE06 against r²SCAN": {"on_each_member's_sign": {"agree": 0, "disagree": 0, "too_close_to_tell": 2}, "on_each_pair's_order": {"agree": 0, "disagree": 0, "too_close_to_tell": 1}, "mean_difference": -0.295, "mean_absolute_difference_as_percent_of_the_mean_size": null, "mean_absolute_difference_in_changes_between_members_as_percent_of_their_mean_size": null}, "DD-PBE0 against r²SCAN": {"on_each_member's_sign": {"agree": 0, "disagree": 0, "too_close_to_tell": 2}, "on_each_pair's_order": {"agree": 0, "disagree": 0, "too_close_to_tell": 1}, "mean_difference": -0.25, "mean_absolute_difference_as_percent_of_the_mean_size": null, "mean_absolute_difference_in_changes_between_members_as_percent_of_their_mean_size": null}, "HISS against r²SCAN": {"on_each_member's_sign": {"agree": 1, "disagree": 0, "too_close_to_tell": 1}, "on_each_pair's_order": {"agree": 0, "disagree": 0, "too_close_to_tell": 1}, "mean_difference": -0.02, "mean_absolute_difference_as_percent_of_the_mean_size": null, "mean_absolute_difference_in_changes_between_members_as_percent_of_their_mean_size": null}, "HSE06, relaxed against r²SCAN": {"on_each_member's_sign": {"agree": 0, "disagree": 0, "too_close_to_tell": 2}, "on_each_pair's_order": {"agree": 0, "disagree": 0, "too_close_to_tell": 1}, "mean_difference": -0.3, "mean_absolute_difference_as_percent_of_the_mean_size": null, "mean_absolute_difference_in_changes_between_members_as_percent_of_their_mean_size": null}}}, {"quantity": "the mean over sites of the formation energy at charge +1, in eV", "methods_and_checks": ["Plane-wave PAW DFT in our DFT code, in periodic amorphous cells of about 72 metal atoms that a learned potential quenched and r²SCAN relaxed. r²SCAN found the structures, and the hybrids are single points there. DD-PBE0 has 1/ε∞ of exact exchange, and HISS is a double range-separated hybrid. Each site is an O that was chosen at random, apart from its cell's others. \"HSE06, relaxed\" is no single point, but has each structure converged again in HSE06. At each charge DFT relaxed starting structures about the site. Where a first round of those gave a form of the wanted sort, with an even number of electrons, a learned potential proposed more. The lowest form of that sort was taken, which needn't be the lowest in the cell. Where hops were searched, it then settled, step by step, into any lower minimum that it reaches with its charge kept, either over less than 0.2 eV or, if that minimum is no hop away, by a way no higher than its lowest hop. The film wasn't annealed about it. At −1 it's the ion N³⁻ at the chosen O's site, or within 2.5 Å of it. At 0 that N has one hole, and at +1 it's bonded to a neighbouring O, wherever the two then lie. A lone N with two holes, or one that is bonded to several O, wasn't searched. A single hole counts as trapped if two atoms have at least 0.45 of its spin in r²SCAN, by Hirshfeld's moments. r²SCAN tends to spread a hole, and to distort the film too little about it. It may find none where a hybrid would, and the hybrids' single points may bind one too weakly. That, or a missed form, would make the correlation energy U too low. A formation energy has the Fermi level at the same method's conduction edge, counts N from ½N₂ and O from ½O₂ at rest, and has Kumagai and Oba's correction for a charge's images. A level (q/q′) is the Fermi level at which those charges' lowest forms tie. Unless they say otherwise, levels are counted from the same method's conduction edge in the perfect cell, with its atoms at rest, so a positive one is in the band. The valence edge is that cell's highest filled level, and a level under it means that the holes would rather be in the band. Two charges' forms may lie at different places, and what is calculated from both then includes the energy of that move. A site that has no such form, as one that traps nothing, has no value. Two sites that lead to one form count once. The methods share their sites, so they can agree on a difference that is only the sites' scatter. At 30 sites of ten such defects in three compositions, r²SCAN's search was repeated with up to twice the starts and other random shakes. Of their 55 forms, 51 kept their energy within 0.05 eV. The other four differed by 0.3 to 0.5 eV (20 to 35% of r²SCAN's mean gap), two each way, so a search can miss a lower form. In cells four times as large, relaxed again in r²SCAN at the lower cutoff and with no new search, 55 formation energies moved by 0.13 eV, and 39 levels by 0.12 (root mean squares; both about 9% of that gap). Those of charged added O, of two holes and of two trapped electrons moved by up to 0.5. At the same structures, 16 r²SCAN levels differed in VASP by 0.04 eV, and 47 formation energies by 0.08 (root mean squares; 3 and 6% of that gap). From each method's conduction edge, 27 two-electron levels of added O, and of N, F or Cl in an O's place, lay on average 0.60 eV higher in r²SCAN than in the RPA with G₀W₀'s edge, and 0.42 higher in HSE06 (20 and 14% of G₀W₀'s gap). DD-PBE0's and HISS's differed from the RPA's by 2 and 4% of it (root mean squares). No energy or level of this defect in an amorphous film was compared with a measurement, so those and their trends with composition are unchecked. In crystals, the enthalpies of making Zn₃N₂, GaN and InN from their metals' oxides and N₂, with O₂ given off, were compared with measured ones, at 298 K and with r²SCAN's harmonic modes. HSE06's were 8% too low (0.39 eV for each N; a root mean square), which misses our bar of 0.2 eV, DD-PBE0's 8%, r²SCAN's 6% and HISS's 3%. HSE06's changes between metals were off by 22% of the measured changes, within our bar of 50%. In crystalline ZnO, the (0/−1) level's depth under the conduction edge was compared with a measured optical threshold. HSE06's was 45% too shallow (0.95 eV), which misses our bar of 0.3 eV, r²SCAN's 72%, DD-PBE0's 30% and HISS's 27%, though a threshold can overstate a level's depth. There HSE06 puts most of the neutral form's hole on N, as is observed. The level's change between oxides is unchecked. HSE06's gap of amorphous InGaZnO₄ is 21% under measured ones, and DD-PBE0's and HISS's are 8 to 9% over."], "members": [{"member": "In:Ga:Zn = 2:1:1, cooled at 10 K/ps", "note": "Over 15 of 16 sites, with a standard error of about 0.11.", "r²SCAN": 5.35, "HSE06": 5.46, "DD-PBE0": 5.86, "HISS": 6.11, "HSE06, relaxed": 5.5}, {"member": "In:Ga:Zn = 1:2:1, cooled at 10 K/ps", "note": "Over 16 of 16 sites, with a standard error of about 0.14.", "r²SCAN": 5.41, "HSE06": 5.57, "DD-PBE0": 6.08, "HISS": 6.25, "HSE06, relaxed": 5.59}], "agreement": {"margin": 0.19, "all methods": {"on_each_member's_sign": {"agree": 2, "disagree": 0}, "on_each_pair's_order": {"agree": 0, "disagree": 0, "too_close_to_tell": 1}}, "HSE06 against r²SCAN": {"on_each_member's_sign": {"agree": 2, "disagree": 0}, "on_each_pair's_order": {"agree": 0, "disagree": 0, "too_close_to_tell": 1}, "mean_difference": 0.135, "mean_absolute_difference_as_percent_of_the_mean_size": 2.5, "mean_absolute_difference_in_changes_between_members_as_percent_of_their_mean_size": null}, "DD-PBE0 against r²SCAN": {"on_each_member's_sign": {"agree": 2, "disagree": 0}, "on_each_pair's_order": {"agree": 0, "disagree": 0, "too_close_to_tell": 1}, "mean_difference": 0.59, "mean_absolute_difference_as_percent_of_the_mean_size": 11.0, "mean_absolute_difference_in_changes_between_members_as_percent_of_their_mean_size": null}, "HISS against r²SCAN": {"on_each_member's_sign": {"agree": 2, "disagree": 0}, "on_each_pair's_order": {"agree": 0, "disagree": 0, "too_close_to_tell": 1}, "mean_difference": 0.8, "mean_absolute_difference_as_percent_of_the_mean_size": 14.9, "mean_absolute_difference_in_changes_between_members_as_percent_of_their_mean_size": null}, "HSE06, relaxed against r²SCAN": {"on_each_member's_sign": {"agree": 2, "disagree": 0}, "on_each_pair's_order": {"agree": 0, "disagree": 0, "too_close_to_tell": 1}, "mean_difference": 0.165, "mean_absolute_difference_as_percent_of_the_mean_size": 3.1, "mean_absolute_difference_in_changes_between_members_as_percent_of_their_mean_size": null}}}, {"quantity": "the mean over sites of the formation energy at charge 0, in eV", "methods_and_checks": ["Plane-wave PAW DFT in our DFT code, in periodic amorphous cells of about 72 metal atoms that a learned potential quenched and r²SCAN relaxed. r²SCAN found the structures, and the hybrids are single points there. DD-PBE0 has 1/ε∞ of exact exchange, and HISS is a double range-separated hybrid. Each site is an O that was chosen at random, apart from its cell's others. \"HSE06, relaxed\" is no single point, but has each structure converged again in HSE06. At each charge DFT relaxed starting structures about the site. Where a first round of those gave a form of the wanted sort, with an even number of electrons, a learned potential proposed more. The lowest form of that sort was taken, which needn't be the lowest in the cell. Where hops were searched, it then settled, step by step, into any lower minimum that it reaches with its charge kept, either over less than 0.2 eV or, if that minimum is no hop away, by a way no higher than its lowest hop. The film wasn't annealed about it. At −1 it's the ion N³⁻ at the chosen O's site, or within 2.5 Å of it. At 0 that N has one hole, and at +1 it's bonded to a neighbouring O, wherever the two then lie. A lone N with two holes, or one that is bonded to several O, wasn't searched. A single hole counts as trapped if two atoms have at least 0.45 of its spin in r²SCAN, by Hirshfeld's moments. r²SCAN tends to spread a hole, and to distort the film too little about it. It may find none where a hybrid would, and the hybrids' single points may bind one too weakly. That, or a missed form, would make the correlation energy U too low. A formation energy has the Fermi level at the same method's conduction edge, counts N from ½N₂ and O from ½O₂ at rest, and has Kumagai and Oba's correction for a charge's images. A level (q/q′) is the Fermi level at which those charges' lowest forms tie. Unless they say otherwise, levels are counted from the same method's conduction edge in the perfect cell, with its atoms at rest, so a positive one is in the band. The valence edge is that cell's highest filled level, and a level under it means that the holes would rather be in the band. Two charges' forms may lie at different places, and what is calculated from both then includes the energy of that move. A site that has no such form, as one that traps nothing, has no value. Two sites that lead to one form count once. The methods share their sites, so they can agree on a difference that is only the sites' scatter. At 30 sites of ten such defects in three compositions, r²SCAN's search was repeated with up to twice the starts and other random shakes. Of their 55 forms, 51 kept their energy within 0.05 eV. The other four differed by 0.3 to 0.5 eV (20 to 35% of r²SCAN's mean gap), two each way, so a search can miss a lower form. In cells four times as large, relaxed again in r²SCAN at the lower cutoff and with no new search, 55 formation energies moved by 0.13 eV, and 39 levels by 0.12 (root mean squares; both about 9% of that gap). Those of charged added O, of two holes and of two trapped electrons moved by up to 0.5. At the same structures, 16 r²SCAN levels differed in VASP by 0.04 eV, and 47 formation energies by 0.08 (root mean squares; 3 and 6% of that gap). From each method's conduction edge, 27 two-electron levels of added O, and of N, F or Cl in an O's place, lay on average 0.60 eV higher in r²SCAN than in the RPA with G₀W₀'s edge, and 0.42 higher in HSE06 (20 and 14% of G₀W₀'s gap). DD-PBE0's and HISS's differed from the RPA's by 2 and 4% of it (root mean squares). No energy or level of this defect in an amorphous film was compared with a measurement, so those and their trends with composition are unchecked. In crystals, the enthalpies of making Zn₃N₂, GaN and InN from their metals' oxides and N₂, with O₂ given off, were compared with measured ones, at 298 K and with r²SCAN's harmonic modes. HSE06's were 8% too low (0.39 eV for each N; a root mean square), which misses our bar of 0.2 eV, DD-PBE0's 8%, r²SCAN's 6% and HISS's 3%. HSE06's changes between metals were off by 22% of the measured changes, within our bar of 50%. In crystalline ZnO, the (0/−1) level's depth under the conduction edge was compared with a measured optical threshold. HSE06's was 45% too shallow (0.95 eV), which misses our bar of 0.3 eV, r²SCAN's 72%, DD-PBE0's 30% and HISS's 27%, though a threshold can overstate a level's depth. There HSE06 puts most of the neutral form's hole on N, as is observed. The level's change between oxides is unchecked. HSE06's gap of amorphous InGaZnO₄ is 21% under measured ones, and DD-PBE0's and HISS's are 8 to 9% over."], "members": [{"member": "In:Ga:Zn = 2:1:1, cooled at 10 K/ps", "note": "Over 16 of 16 sites, with a standard error of about 0.06.", "r²SCAN": 4.67, "HSE06": 4.78, "DD-PBE0": 4.8, "HISS": 4.91, "HSE06, relaxed": 4.77}, {"member": "In:Ga:Zn = 1:2:1, cooled at 10 K/ps", "note": "Over 15 of 16 sites, with a standard error of about 0.05.", "r²SCAN": 4.51, "HSE06": 4.6, "DD-PBE0": 4.62, "HISS": 4.69, "HSE06, relaxed": 4.6}], "agreement": {"margin": 0.08, "all methods": {"on_each_member's_sign": {"agree": 2, "disagree": 0}, "on_each_pair's_order": {"agree": 1, "disagree": 0}}, "HSE06 against r²SCAN": {"on_each_member's_sign": {"agree": 2, "disagree": 0}, "on_each_pair's_order": {"agree": 1, "disagree": 0}, "mean_difference": 0.1, "mean_absolute_difference_as_percent_of_the_mean_size": 2.2, "mean_absolute_difference_in_changes_between_members_as_percent_of_their_mean_size": 12.5}, "DD-PBE0 against r²SCAN": {"on_each_member's_sign": {"agree": 2, "disagree": 0}, "on_each_pair's_order": {"agree": 1, "disagree": 0}, "mean_difference": 0.12, "mean_absolute_difference_as_percent_of_the_mean_size": 2.6, "mean_absolute_difference_in_changes_between_members_as_percent_of_their_mean_size": 12.5}, "HISS against r²SCAN": {"on_each_member's_sign": {"agree": 2, "disagree": 0}, "on_each_pair's_order": {"agree": 1, "disagree": 0}, "mean_difference": 0.21, "mean_absolute_difference_as_percent_of_the_mean_size": 4.6, "mean_absolute_difference_in_changes_between_members_as_percent_of_their_mean_size": 37.5}, "HSE06, relaxed against r²SCAN": {"on_each_member's_sign": {"agree": 2, "disagree": 0}, "on_each_pair's_order": {"agree": 1, "disagree": 0}, "mean_difference": 0.095, "mean_absolute_difference_as_percent_of_the_mean_size": 2.1, "mean_absolute_difference_in_changes_between_members_as_percent_of_their_mean_size": 6.2}}}, {"quantity": "the mean over sites of the formation energy at charge −1, in eV", "methods_and_checks": ["Plane-wave PAW DFT in our DFT code, in periodic amorphous cells of about 72 metal atoms that a learned potential quenched and r²SCAN relaxed. r²SCAN found the structures, and the hybrids are single points there. DD-PBE0 has 1/ε∞ of exact exchange, and HISS is a double range-separated hybrid. Each site is an O that was chosen at random, apart from its cell's others. \"HSE06, relaxed\" is no single point, but has each structure converged again in HSE06. At each charge DFT relaxed starting structures about the site. Where a first round of those gave a form of the wanted sort, with an even number of electrons, a learned potential proposed more. The lowest form of that sort was taken, which needn't be the lowest in the cell. Where hops were searched, it then settled, step by step, into any lower minimum that it reaches with its charge kept, either over less than 0.2 eV or, if that minimum is no hop away, by a way no higher than its lowest hop. The film wasn't annealed about it. At −1 it's the ion N³⁻ at the chosen O's site, or within 2.5 Å of it. At 0 that N has one hole, and at +1 it's bonded to a neighbouring O, wherever the two then lie. A lone N with two holes, or one that is bonded to several O, wasn't searched. A single hole counts as trapped if two atoms have at least 0.45 of its spin in r²SCAN, by Hirshfeld's moments. r²SCAN tends to spread a hole, and to distort the film too little about it. It may find none where a hybrid would, and the hybrids' single points may bind one too weakly. That, or a missed form, would make the correlation energy U too low. A formation energy has the Fermi level at the same method's conduction edge, counts N from ½N₂ and O from ½O₂ at rest, and has Kumagai and Oba's correction for a charge's images. A level (q/q′) is the Fermi level at which those charges' lowest forms tie. Unless they say otherwise, levels are counted from the same method's conduction edge in the perfect cell, with its atoms at rest, so a positive one is in the band. The valence edge is that cell's highest filled level, and a level under it means that the holes would rather be in the band. Two charges' forms may lie at different places, and what is calculated from both then includes the energy of that move. A site that has no such form, as one that traps nothing, has no value. Two sites that lead to one form count once. The methods share their sites, so they can agree on a difference that is only the sites' scatter. At 30 sites of ten such defects in three compositions, r²SCAN's search was repeated with up to twice the starts and other random shakes. Of their 55 forms, 51 kept their energy within 0.05 eV. The other four differed by 0.3 to 0.5 eV (20 to 35% of r²SCAN's mean gap), two each way, so a search can miss a lower form. In cells four times as large, relaxed again in r²SCAN at the lower cutoff and with no new search, 55 formation energies moved by 0.13 eV, and 39 levels by 0.12 (root mean squares; both about 9% of that gap). Those of charged added O, of two holes and of two trapped electrons moved by up to 0.5. At the same structures, 16 r²SCAN levels differed in VASP by 0.04 eV, and 47 formation energies by 0.08 (root mean squares; 3 and 6% of that gap). From each method's conduction edge, 27 two-electron levels of added O, and of N, F or Cl in an O's place, lay on average 0.60 eV higher in r²SCAN than in the RPA with G₀W₀'s edge, and 0.42 higher in HSE06 (20 and 14% of G₀W₀'s gap). DD-PBE0's and HISS's differed from the RPA's by 2 and 4% of it (root mean squares). No energy or level of this defect in an amorphous film was compared with a measurement, so those and their trends with composition are unchecked. In crystals, the enthalpies of making Zn₃N₂, GaN and InN from their metals' oxides and N₂, with O₂ given off, were compared with measured ones, at 298 K and with r²SCAN's harmonic modes. HSE06's were 8% too low (0.39 eV for each N; a root mean square), which misses our bar of 0.2 eV, DD-PBE0's 8%, r²SCAN's 6% and HISS's 3%. HSE06's changes between metals were off by 22% of the measured changes, within our bar of 50%. In crystalline ZnO, the (0/−1) level's depth under the conduction edge was compared with a measured optical threshold. HSE06's was 45% too shallow (0.95 eV), which misses our bar of 0.3 eV, r²SCAN's 72%, DD-PBE0's 30% and HISS's 27%, though a threshold can overstate a level's depth. There HSE06 puts most of the neutral form's hole on N, as is observed. The level's change between oxides is unchecked. HSE06's gap of amorphous InGaZnO₄ is 21% under measured ones, and DD-PBE0's and HISS's are 8 to 9% over."], "members": [{"member": "In:Ga:Zn = 2:1:1, cooled at 10 K/ps", "note": "Over 16 of 16 sites, with a standard error of about 0.07.", "r²SCAN": 4.17, "HSE06": 3.96, "DD-PBE0": 3.62, "HISS": 3.79, "HSE06, relaxed": 3.92}, {"member": "In:Ga:Zn = 1:2:1, cooled at 10 K/ps", "note": "Over 16 of 16 sites, with a standard error of about 0.08.", "r²SCAN": 3.89, "HSE06": 3.64, "DD-PBE0": 3.23, "HISS": 3.45, "HSE06, relaxed": 3.6}], "agreement": {"margin": 0.11, "all methods": {"on_each_member's_sign": {"agree": 2, "disagree": 0}, "on_each_pair's_order": {"agree": 1, "disagree": 0}}, "HSE06 against r²SCAN": {"on_each_member's_sign": {"agree": 2, "disagree": 0}, "on_each_pair's_order": {"agree": 1, "disagree": 0}, "mean_difference": -0.23, "mean_absolute_difference_as_percent_of_the_mean_size": 5.7, "mean_absolute_difference_in_changes_between_members_as_percent_of_their_mean_size": 14.3}, "DD-PBE0 against r²SCAN": {"on_each_member's_sign": {"agree": 2, "disagree": 0}, "on_each_pair's_order": {"agree": 1, "disagree": 0}, "mean_difference": -0.605, "mean_absolute_difference_as_percent_of_the_mean_size": 15.0, "mean_absolute_difference_in_changes_between_members_as_percent_of_their_mean_size": 39.3}, "HISS against r²SCAN": {"on_each_member's_sign": {"agree": 2, "disagree": 0}, "on_each_pair's_order": {"agree": 1, "disagree": 0}, "mean_difference": -0.41, "mean_absolute_difference_as_percent_of_the_mean_size": 10.2, "mean_absolute_difference_in_changes_between_members_as_percent_of_their_mean_size": 21.4}, "HSE06, relaxed against r²SCAN": {"on_each_member's_sign": {"agree": 2, "disagree": 0}, "on_each_pair's_order": {"agree": 1, "disagree": 0}, "mean_difference": -0.27, "mean_absolute_difference_as_percent_of_the_mean_size": 6.7, "mean_absolute_difference_in_changes_between_members_as_percent_of_their_mean_size": 14.3}}}, {"quantity": "the mean over sites of the energy of filling the same site's vacancy from ½N₂, from charge 0 to −1, with electrons at the conduction edge, in eV", "methods_and_checks": ["Plane-wave PAW DFT in our DFT code, in periodic amorphous cells of about 72 metal atoms that a learned potential quenched and r²SCAN relaxed. r²SCAN found the structures, and the hybrids are single points there. DD-PBE0 has 1/ε∞ of exact exchange, and HISS is a double range-separated hybrid. Each site is an O that was chosen at random, apart from its cell's others. \"HSE06, relaxed\" is no single point, but has each structure converged again in HSE06. At each charge DFT relaxed starting structures about the site. Where a first round of those gave a form of the wanted sort, with an even number of electrons, a learned potential proposed more. The lowest form of that sort was taken, which needn't be the lowest in the cell. Where hops were searched, it then settled, step by step, into any lower minimum that it reaches with its charge kept, either over less than 0.2 eV or, if that minimum is no hop away, by a way no higher than its lowest hop. The film wasn't annealed about it. At −1 it's the ion N³⁻ at the chosen O's site, or within 2.5 Å of it. At 0 that N has one hole, and at +1 it's bonded to a neighbouring O, wherever the two then lie. A lone N with two holes, or one that is bonded to several O, wasn't searched. A single hole counts as trapped if two atoms have at least 0.45 of its spin in r²SCAN, by Hirshfeld's moments. r²SCAN tends to spread a hole, and to distort the film too little about it. It may find none where a hybrid would, and the hybrids' single points may bind one too weakly. That, or a missed form, would make the correlation energy U too low. A formation energy has the Fermi level at the same method's conduction edge, counts N from ½N₂ and O from ½O₂ at rest, and has Kumagai and Oba's correction for a charge's images. A level (q/q′) is the Fermi level at which those charges' lowest forms tie. Unless they say otherwise, levels are counted from the same method's conduction edge in the perfect cell, with its atoms at rest, so a positive one is in the band. The valence edge is that cell's highest filled level, and a level under it means that the holes would rather be in the band. Two charges' forms may lie at different places, and what is calculated from both then includes the energy of that move. A site that has no such form, as one that traps nothing, has no value. Two sites that lead to one form count once. The methods share their sites, so they can agree on a difference that is only the sites' scatter. At 30 sites of ten such defects in three compositions, r²SCAN's search was repeated with up to twice the starts and other random shakes. Of their 55 forms, 51 kept their energy within 0.05 eV. The other four differed by 0.3 to 0.5 eV (20 to 35% of r²SCAN's mean gap), two each way, so a search can miss a lower form. In cells four times as large, relaxed again in r²SCAN at the lower cutoff and with no new search, 55 formation energies moved by 0.13 eV, and 39 levels by 0.12 (root mean squares; both about 9% of that gap). Those of charged added O, of two holes and of two trapped electrons moved by up to 0.5. At the same structures, 16 r²SCAN levels differed in VASP by 0.04 eV, and 47 formation energies by 0.08 (root mean squares; 3 and 6% of that gap). From each method's conduction edge, 27 two-electron levels of added O, and of N, F or Cl in an O's place, lay on average 0.60 eV higher in r²SCAN than in the RPA with G₀W₀'s edge, and 0.42 higher in HSE06 (20 and 14% of G₀W₀'s gap). DD-PBE0's and HISS's differed from the RPA's by 2 and 4% of it (root mean squares). No energy or level of this defect in an amorphous film was compared with a measurement, so those and their trends with composition are unchecked. In crystals, the enthalpies of making Zn₃N₂, GaN and InN from their metals' oxides and N₂, with O₂ given off, were compared with measured ones, at 298 K and with r²SCAN's harmonic modes. HSE06's were 8% too low (0.39 eV for each N; a root mean square), which misses our bar of 0.2 eV, DD-PBE0's 8%, r²SCAN's 6% and HISS's 3%. HSE06's changes between metals were off by 22% of the measured changes, within our bar of 50%. In crystalline ZnO, the (0/−1) level's depth under the conduction edge was compared with a measured optical threshold. HSE06's was 45% too shallow (0.95 eV), which misses our bar of 0.3 eV, r²SCAN's 72%, DD-PBE0's 30% and HISS's 27%, though a threshold can overstate a level's depth. There HSE06 puts most of the neutral form's hole on N, as is observed. The level's change between oxides is unchecked. HSE06's gap of amorphous InGaZnO₄ is 21% under measured ones, and DD-PBE0's and HISS's are 8 to 9% over."], "members": [{"member": "In:Ga:Zn = 2:1:1, cooled at 10 K/ps", "note": "Over 15 of 16 sites, with a standard error of about 0.14.", "r²SCAN": 0.5, "HSE06": 0.48, "DD-PBE0": 0.08, "HISS": -0.16, "HSE06, relaxed": 0.43}, {"member": "In:Ga:Zn = 1:2:1, cooled at 10 K/ps", "note": "Over 12 of 16 sites, with a standard error of about 0.11. Those that have it needn't be typical.", "r²SCAN": 0.18, "HSE06": 0.12, "DD-PBE0": -0.37, "HISS": -0.47, "HSE06, relaxed": 0.08}], "agreement": {"margin": 0.2, "all methods": {"on_each_member's_sign": {"agree": 0, "disagree": 0, "too_close_to_tell": 2}, "on_each_pair's_order": {"agree": 1, "disagree": 0}}, "HSE06 against r²SCAN": {"on_each_member's_sign": {"agree": 1, "disagree": 0, "too_close_to_tell": 1}, "on_each_pair's_order": {"agree": 1, "disagree": 0}, "mean_difference": -0.04, "mean_absolute_difference_as_percent_of_the_mean_size": 11.8, "mean_absolute_difference_in_changes_between_members_as_percent_of_their_mean_size": 12.5}, "DD-PBE0 against r²SCAN": {"on_each_member's_sign": {"agree": 0, "disagree": 0, "too_close_to_tell": 2}, "on_each_pair's_order": {"agree": 1, "disagree": 0}, "mean_difference": -0.485, "mean_absolute_difference_as_percent_of_the_mean_size": 142.6, "mean_absolute_difference_in_changes_between_members_as_percent_of_their_mean_size": 40.6}, "HISS against r²SCAN": {"on_each_member's_sign": {"agree": 0, "disagree": 0, "too_close_to_tell": 2}, "on_each_pair's_order": {"agree": 1, "disagree": 0}, "mean_difference": -0.655, "mean_absolute_difference_as_percent_of_the_mean_size": 192.6, "mean_absolute_difference_in_changes_between_members_as_percent_of_their_mean_size": 3.1}, "HSE06, relaxed against r²SCAN": {"on_each_member's_sign": {"agree": 1, "disagree": 0, "too_close_to_tell": 1}, "on_each_pair's_order": {"agree": 1, "disagree": 0}, "mean_difference": -0.085, "mean_absolute_difference_as_percent_of_the_mean_size": 25.0, "mean_absolute_difference_in_changes_between_members_as_percent_of_their_mean_size": 9.4}}}, {"quantity": "the mean over sites of the energy of filling the same site's vacancy from ½N₂, from charge +2 to −1, with electrons at the conduction edge, in eV", "methods_and_checks": ["Plane-wave PAW DFT in our DFT code, in periodic amorphous cells of about 72 metal atoms that a learned potential quenched and r²SCAN relaxed. r²SCAN found the structures, and the hybrids are single points there. DD-PBE0 has 1/ε∞ of exact exchange, and HISS is a double range-separated hybrid. Each site is an O that was chosen at random, apart from its cell's others. \"HSE06, relaxed\" is no single point, but has each structure converged again in HSE06. At each charge DFT relaxed starting structures about the site. Where a first round of those gave a form of the wanted sort, with an even number of electrons, a learned potential proposed more. The lowest form of that sort was taken, which needn't be the lowest in the cell. Where hops were searched, it then settled, step by step, into any lower minimum that it reaches with its charge kept, either over less than 0.2 eV or, if that minimum is no hop away, by a way no higher than its lowest hop. The film wasn't annealed about it. At −1 it's the ion N³⁻ at the chosen O's site, or within 2.5 Å of it. At 0 that N has one hole, and at +1 it's bonded to a neighbouring O, wherever the two then lie. A lone N with two holes, or one that is bonded to several O, wasn't searched. A single hole counts as trapped if two atoms have at least 0.45 of its spin in r²SCAN, by Hirshfeld's moments. r²SCAN tends to spread a hole, and to distort the film too little about it. It may find none where a hybrid would, and the hybrids' single points may bind one too weakly. That, or a missed form, would make the correlation energy U too low. A formation energy has the Fermi level at the same method's conduction edge, counts N from ½N₂ and O from ½O₂ at rest, and has Kumagai and Oba's correction for a charge's images. A level (q/q′) is the Fermi level at which those charges' lowest forms tie. Unless they say otherwise, levels are counted from the same method's conduction edge in the perfect cell, with its atoms at rest, so a positive one is in the band. The valence edge is that cell's highest filled level, and a level under it means that the holes would rather be in the band. Two charges' forms may lie at different places, and what is calculated from both then includes the energy of that move. A site that has no such form, as one that traps nothing, has no value. Two sites that lead to one form count once. The methods share their sites, so they can agree on a difference that is only the sites' scatter. At 30 sites of ten such defects in three compositions, r²SCAN's search was repeated with up to twice the starts and other random shakes. Of their 55 forms, 51 kept their energy within 0.05 eV. The other four differed by 0.3 to 0.5 eV (20 to 35% of r²SCAN's mean gap), two each way, so a search can miss a lower form. In cells four times as large, relaxed again in r²SCAN at the lower cutoff and with no new search, 55 formation energies moved by 0.13 eV, and 39 levels by 0.12 (root mean squares; both about 9% of that gap). Those of charged added O, of two holes and of two trapped electrons moved by up to 0.5. At the same structures, 16 r²SCAN levels differed in VASP by 0.04 eV, and 47 formation energies by 0.08 (root mean squares; 3 and 6% of that gap). From each method's conduction edge, 27 two-electron levels of added O, and of N, F or Cl in an O's place, lay on average 0.60 eV higher in r²SCAN than in the RPA with G₀W₀'s edge, and 0.42 higher in HSE06 (20 and 14% of G₀W₀'s gap). DD-PBE0's and HISS's differed from the RPA's by 2 and 4% of it (root mean squares). No energy or level of this defect in an amorphous film was compared with a measurement, so those and their trends with composition are unchecked. In crystals, the enthalpies of making Zn₃N₂, GaN and InN from their metals' oxides and N₂, with O₂ given off, were compared with measured ones, at 298 K and with r²SCAN's harmonic modes. HSE06's were 8% too low (0.39 eV for each N; a root mean square), which misses our bar of 0.2 eV, DD-PBE0's 8%, r²SCAN's 6% and HISS's 3%. HSE06's changes between metals were off by 22% of the measured changes, within our bar of 50%. In crystalline ZnO, the (0/−1) level's depth under the conduction edge was compared with a measured optical threshold. HSE06's was 45% too shallow (0.95 eV), which misses our bar of 0.3 eV, r²SCAN's 72%, DD-PBE0's 30% and HISS's 27%, though a threshold can overstate a level's depth. There HSE06 puts most of the neutral form's hole on N, as is observed. The level's change between oxides is unchecked. HSE06's gap of amorphous InGaZnO₄ is 21% under measured ones, and DD-PBE0's and HISS's are 8 to 9% over."], "members": [{"member": "In:Ga:Zn = 2:1:1, cooled at 10 K/ps", "note": "Over 15 of 16 sites, with a standard error of about 0.17.", "r²SCAN": 0.82, "HSE06": 0.39, "DD-PBE0": -0.73, "HISS": -0.91, "HSE06, relaxed": 0.28}, {"member": "In:Ga:Zn = 1:2:1, cooled at 10 K/ps", "note": "Over 12 of 16 sites, with a standard error of about 0.17. Those that have it needn't be typical.", "r²SCAN": 0.27, "HSE06": -0.22, "DD-PBE0": -1.58, "HISS": -1.46, "HSE06, relaxed": -0.33}], "agreement": {"margin": 0.24, "all methods": {"on_each_member's_sign": {"agree": 0, "disagree": 2}, "on_each_pair's_order": {"agree": 1, "disagree": 0}}, "HSE06 against r²SCAN": {"on_each_member's_sign": {"agree": 1, "disagree": 0, "too_close_to_tell": 1}, "on_each_pair's_order": {"agree": 1, "disagree": 0}, "mean_difference": -0.46, "mean_absolute_difference_as_percent_of_the_mean_size": 84.4, "mean_absolute_difference_in_changes_between_members_as_percent_of_their_mean_size": 10.9}, "DD-PBE0 against r²SCAN": {"on_each_member's_sign": {"agree": 0, "disagree": 2}, "on_each_pair's_order": {"agree": 1, "disagree": 0}, "mean_difference": -1.7, "mean_absolute_difference_as_percent_of_the_mean_size": 311.9, "mean_absolute_difference_in_changes_between_members_as_percent_of_their_mean_size": 54.5}, "HISS against r²SCAN": {"on_each_member's_sign": {"agree": 0, "disagree": 2}, "on_each_pair's_order": {"agree": 1, "disagree": 0}, "mean_difference": -1.73, "mean_absolute_difference_as_percent_of_the_mean_size": 317.4, "mean_absolute_difference_in_changes_between_members_as_percent_of_their_mean_size": 0.0}, "HSE06, relaxed against r²SCAN": {"on_each_member's_sign": {"agree": 1, "disagree": 1}, "on_each_pair's_order": {"agree": 1, "disagree": 0}, "mean_difference": -0.57, "mean_absolute_difference_as_percent_of_the_mean_size": 104.6, "mean_absolute_difference_in_changes_between_members_as_percent_of_their_mean_size": 10.9}}}]}